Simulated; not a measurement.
{"formula": "HfOsP", "space_group": "P-62m", "property": "Bader charges", "method": {"name": "r²SCAN, with Bader's analysis of the density", "program": "our DFT code", "known_error": "In our tests on over 100 crystals, our DFT code's and VASP's mean charges of an element differed by 0.01 e in the median, and by about 0.3 e at most, in perchlorates, where our DFT code's match a calculation with all the electrons."}, "notes": ["Sites are numbered by element in the order of the structure's list, and are given only where an element's atoms differ by 0.05 e or more.", "A Bader charge is not an oxidation state: in a salt it's usually smaller, and in an alloy it also counts how the atoms share the space.", "Our own script averages the atoms' charges, and gives any maximum of the density on a bond between two like atoms of a non-metal or metalloid to those atoms.", "Electrons between the atoms, as in an electride, count as an atom's unless the density has a maximum there.", "The values leave out spin–orbit coupling.", "The remaining notes are on the crystal's structure and ground state.", "A real form can lie above another if it is made at high pressure or temperature. DFT can also misrank two forms, as r²SCAN puts rutile above anatase, and hcp Co above bcc."], "caution": "The crystal's structure or ground state is in some doubt; see the notes after the results.", "structure": {"cell": {"a": 6.382, "c": 3.835}, "sites": [["Hf", "3f", 0.417, 0, 0], ["Os", "3g", 0.7517, 0, 0.5], ["P", "1a", 0, 0, 0], ["P", "2d", "1/3", "2/3", 0.5]], "relaxed_in": "r²SCAN", "starting_structure": "a calculated one from the Materials Project"}, "values": {"mean_charges_e": {"Hf": 1.73, "Os": -0.69, "P": -1.04}, "charges_of_unlike_sites_e": {"P1": -0.65, "P2": -1.23}, "mean_basin_volumes_Å3": {"Hf": 12.3, "Os": 17.6, "P": 15.2}}, "ground_state": {"method": "r²SCAN", "program": "our DFT code", "energy_above_hull_meV_per_atom": 15, "magnetic_order": "none"}, "notes_on_the_results": {"notes": ["The remaining notes are on the crystal's structure and ground state.", "The crystal lies 15 meV per atom above another structure of this formula, one built by analogy with a form of ZrOsP, in space group Pnma."]}, "run_times": {"this_property": ["Our DFT code, r²SCAN single point with Bader charges (9 atoms, 832 k-points): 53 s on 4 vCPUs (AMD EPYC)."]}}